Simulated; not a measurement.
{"series": "Metals at charge +5 in amorphous SnO₂", "what_changes": "the metal", "about": "These values are gathered from the members' own records, and the series may have further members that aren't given here. A pair of members is compared in the methods that have both. The methods disagree on it if two put it in opposite orders, each by more than any stated margin, and it's otherwise too close to tell if one is within that margin. Signs are counted likewise. A percentage is null where the mean size is within the margin. Agreement between methods doesn't show that they're right.", "quantities": [{"quantity": "the barrier to moving 10 Å from the lowest site, in eV", "methods_and_checks": ["Plane-wave PAW DFT, at Γ, as means over one to four periodic amorphous cells. The cells were quenched by a learned potential, or built by bond switching with an assumed chemistry and annealed by one, and then relaxed by DFT. r²SCAN found the structures. The other methods are single points at its lowest sites and its one or two highest tops, and may themselves prefer others. DD-PBE0 is PBE0 with 1/ε∞ of exact exchange. The guest is one added atom, and a charge is the whole cell's. The barriers missed their check, as singly charged ions' barriers in SiO₂ and As₂Se₃ were about a quarter too low, and most other films and charges are unchecked. Cells scatter by about 20%, and barriers over 2.8 eV are usually too high, as lower chains are missed."], "members": [{"member": "V", "note": "Some have doubts on their state or path.", "r²SCAN": 6.66, "r²SCAN+rVV10": 6.63, "PBEsol": 5.98, "HSE06": 6.84, "DD-PBE0": 6.8}, {"member": "Nb", "note": "r²SCAN's cells give 5.92 and 7.57. Some have doubts on their state or path.", "r²SCAN": 6.74, "r²SCAN+rVV10": 6.71, "PBEsol": 6.14, "HSE06": 6.86, "DD-PBE0": 6.84}, {"member": "Sb", "note": "r²SCAN's cells give 7.22 and 7.55. Some have doubts on their state or path.", "r²SCAN+rVV10": 7.33, "PBEsol": 6.28, "HSE06": 7.46, "DD-PBE0": 7.42}, {"member": "Ta", "note": "r²SCAN's cells give 7.42. Some have doubts on their state or path. Cell 1 partly crystallised and is left out, though other metals' means in this film may include it.", "r²SCAN": 7.42, "r²SCAN+rVV10": 7.45, "PBEsol": 7.11, "HSE06": 7.64, "DD-PBE0": 7.58}]}]}